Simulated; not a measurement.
{"property": "core-level binding energies and their shifts (XPS)", "surface": "bare Al(111)", "species": "WF6 (tungsten hexafluoride), after a reaction on the surface. It is split into F5W (bonded to the surface's Al) and F (bonded to the surface's Al). Within the adsorbate 1 W–F bond opened.", "structure_from": "r²SCAN+rVV10 in our DFT code relaxed it, after a search with a learned potential. That search was for the whole adsorbate and met this product on the way, so other products may lie lower, and the barrier to it wasn't calculated. In that functional it lies at -1.57 eV from the clean slab and the free adsorbate.", "series": ["Core levels of the products of the adsorption of compounds of W on bare Al(111), changing the ligands", "Core levels of the products of the adsorption of the compounds MF6 on bare Al(111), changing the central atom M", "Core levels of the products of the adsorption of WF6 on the close-packed faces of bare metals, changing the metal"], "slab": "The slab was cut from the bulk crystal, with 4 atomic layers. The lowest 2 are held at the bulk's places. Here its cell has 64 Al, W and 6 F in all, on 1.10 nm², which makes 0.91 of the added species per nm².", "definition": "A binding energy is the energy that takes one electron out of that atom's core shell, with the other electrons relaxed and the nuclei held, as in the main line of an X-ray photoelectron spectrum (XPS). It counts from the Fermi level. For a shift from a gas, the clean face's work function is added. A shift is this line less the other, so that a positive one is a higher binding energy. Its initial-state part is the change in the depth of the shell's Kohn–Sham level without a hole, and its final-state part is the rest, which is negative where the hole is better screened. Satellites, multiplets and vibrations are left out.", "method": "Plane-wave PAW DFT in VASP 6.6.1, in r²SCAN, RPBE and PBEsol, all on that one structure, with a cutoff of 450 eV, real-space projectors, Gaussian smearing of 0.15 eV, a Γ-centred 3×3 mesh, and the Coulomb kernel cut off across the vacuum. The PAW files are Al_GW, W_sv_GW and F. Each energy is the difference of two self-consistent total energies, with and without the hole (ΔSCF). The hole is spherical and has no spin, and the rest of the core is frozen. The runs have no spin. The electron goes to the Fermi level. Our own classical correction, for a charge and its mirror image with the calculated dipole, takes out the repulsion of the hole's periodic images. Charges are Bader's, from critic2, and count the hole's own. They're only a rough guide to a shift, since a hole makes its atom's basin swell, and the border between two atoms of one element moves easily. So a species' gain of Bader electrons overstates what the hole draws from the slab, most of all where its atom is bonded to the surface. A bond here is a distance within about 0.4 Å of the sum of two covalent radii.", "scale": "The calculation gives only differences, so each functional is made to match one measured line of each element, which no shift depends on: W 4f7/2 at 31.4 eV from the Fermi level in tungsten (as given by the X-Ray Data Booklet); F 1s at 694.31 eV in HF gas (as given by Beach, 1985); Al 2p3/2 at 72.7 eV from the Fermi level in aluminium (as given by Preobrajenski et al., 2021).", "known_errors": "Our lab check was on faces of metals, clean and with atoms or small molecules. r²SCAN missed 19 measured shifts of the substrate's own top atoms by 0.07 eV on average, or 20% of their mean size (RPBE by 0.06 eV and PBEsol by 0.06 eV), and by 0.1 at most, and had the right sign in 15 of the 15 of 0.2 eV or more. It missed 34 binding energies by 0.20 eV on average, or 0.05% (RPBE by 0.26 eV and PBEsol by 0.27 eV), and by 0.7 at most. In a change of those from one species or surface to another it missed by 0.29 eV, or 23% of the changes' mean size. That met our own marks. It had no case like this one, with such a species on this sort of substrate, so these values' errors may be larger. A transition metal's own line in a compound is less sure: r²SCAN missed 6 measured shifts of Ti, Cr, Fe and Co between gases by 0.45 eV on average, or 18% (HSE06 by 0.30 eV). The scale of W is set in a metallic crystal, and carries over to other materials less well. On such scales r²SCAN's binding energies of gases were off from measurements by -0.1 to +0.1 eV for Sn, -1.2 to -0.3 eV for Ti, -1.1 to -0.3 eV for Cr, +0.3 to +0.4 eV for Fe and +0.2 to +0.9 eV for Co (at most 0.3%), and no other element was tested. A distance between such a line and another element's has that error too, and shifts between like compounds should be surer. On the molecules by which we chose the PAW files, r²SCAN's shifts differed on average from those of all-electron PySCF, whose whole core relaxes, by 0.07 eV for W (1%; 4 molecules; 0.03 eV in the final-state part alone), 0.03 eV for F (3%; 8 molecules; 0.01 eV in the final-state part alone) and 0.15 eV for Al (6%; 6 molecules; 0.09 eV in the final-state part alone). In tests on Al, Cu or Ru, a line moved by 0.02 eV on average and 0.07 at most with the holes twice as far apart, at the same coverage (6 holes, in PBEsol); by 0.01 eV on average and 0.02 at most with a finer k-mesh (6 holes, in PBEsol); by 0.04 eV on average and 0.14 at most with a cutoff of 600 eV and exact projectors (6 holes, in r²SCAN). At the top of a tall species the holes' distance moved one by 0.11 eV. No thicker slab of a metal was tested. No shift of a surface species from a free molecule was checked against measurements, and such a one also has the error of the face's vacuum level. The lines are for this coverage, and include the field of the species in the other cells. In three PBEsol tests outside metals, a quarter of the coverage moved a line by 0.14 to 0.37 eV, or 14 to 27% of the species' change to the vacuum level. A line also depends on its structure: bonds 0.02 Å shorter moved one molecule's Hf 4f by 0.22 eV.", "substrate": {"about": "Its own lines are of a hole in a supercell of 64 atoms of the bulk crystal, at the slab's calculated lattice. The scales' crystals have lattices of their own, so even a pure metal's line can differ a little from the one that sets its scale.", "binding_energy_eV": {"Al 2p3/2": {"r²SCAN": 72.65, "RPBE": 72.64, "PBEsol": 72.64}}, "clean_face's_work_function_eV": {"r²SCAN": 4.07, "RPBE": 3.97, "PBEsol": 4.1}, "work_function_with_the_species_in_r²SCAN_eV": 5.22}, "lines": [{"line": "W 4f7/2", "atom": "W1", "which_is": "W in F5W, bonded to 5 F, and to 2 Al of the surface", "atoms_like_it_with_itself": 1, "bond_lengths_ang": {"F": [1.85, 1.85, 1.88, 2.24, 2.29], "surface Al": [2.55, 3.11]}, "height_over_the_clean_face's_outermost_heavy_atom_ang": 2.4, "binding_energy_eV": {"r²SCAN": 32.99, "RPBE": 32.98, "PBEsol": 32.97}, "shifts": [{"from": "free WF6's W bonded to 6 F", "eV": {"r²SCAN": -8.81, "RPBE": -8.24, "PBEsol": -8.11}, "initial-state_part_in_r²SCAN_eV": -4.14, "final-state_part_in_r²SCAN_eV": -4.67}], "in_r²SCAN": {"bader_charge_without_and_with_the_hole_e": [1.47, 1.18], "species'_gain_of_bader_electrons_with_the_hole": 1.17, "correction_for_the_hole's_images_already_included_eV": 0.0}}, {"line": "F 1s", "atom": "F2", "which_is": "F, bonded to Al of the surface", "atoms_like_it_with_itself": 1, "bond_lengths_ang": {"surface Al": [1.68]}, "height_over_the_clean_face's_outermost_heavy_atom_ang": 2.0, "binding_energy_eV": {"r²SCAN": 683.61, "RPBE": 683.61, "PBEsol": 683.73}, "shifts": [{"from": "free WF6's F bonded to W", "eV": {"r²SCAN": -5.71, "RPBE": -5.56, "PBEsol": -5.51}, "initial-state_part_in_r²SCAN_eV": -3.6, "final-state_part_in_r²SCAN_eV": -2.11}], "in_r²SCAN": {"bader_charge_without_and_with_the_hole_e": [-0.88, -0.07], "species'_gain_of_bader_electrons_with_the_hole": 0.33, "correction_for_the_hole's_images_already_included_eV": -0.02}}, {"line": "F 1s", "atom": "F3", "which_is": "F in F5W, bonded to W, and to Al of the surface", "atoms_like_it_with_itself": 2, "bond_lengths_ang": {"W": [2.29], "surface Al": [1.75]}, "height_over_the_clean_face's_outermost_heavy_atom_ang": 2.0, "binding_energy_eV": {"r²SCAN": 684.75, "RPBE": 684.7, "PBEsol": 684.86}, "shifts": [{"from": "free WF6's F bonded to W", "eV": {"r²SCAN": -4.57, "RPBE": -4.47, "PBEsol": -4.38}, "initial-state_part_in_r²SCAN_eV": -2.16, "final-state_part_in_r²SCAN_eV": -2.41}], "in_r²SCAN": {"bader_charge_without_and_with_the_hole_e": [-0.86, -0.11], "species'_gain_of_bader_electrons_with_the_hole": 0.56, "range_of_the_like_atoms'_initial-state_shifts_from_this_one_eV": [0.0, 0.13], "correction_for_the_hole's_images_already_included_eV": -0.01}}, {"line": "F 1s", "atom": "F4", "which_is": "F in F5W, bonded to W", "atoms_like_it_with_itself": 3, "bond_lengths_ang": {"W": [1.85]}, "height_over_the_clean_face's_outermost_heavy_atom_ang": 3.1, "binding_energy_eV": {"r²SCAN": 684.18, "RPBE": 684.27, "PBEsol": 684.38}, "shifts": [{"from": "free WF6's F bonded to W", "eV": {"r²SCAN": -5.14, "RPBE": -4.91, "PBEsol": -4.86}, "initial-state_part_in_r²SCAN_eV": -2.24, "final-state_part_in_r²SCAN_eV": -2.9}], "in_r²SCAN": {"bader_charge_without_and_with_the_hole_e": [-0.6, 0.02], "species'_gain_of_bader_electrons_with_the_hole": 0.81, "range_of_the_like_atoms'_initial-state_shifts_from_this_one_eV": [-0.04, 0.03], "correction_for_the_hole's_images_already_included_eV": -0.03}}, {"line": "Al 2p3/2", "atom": "Al5", "which_is": "surface Al bonded to 9 Al, and to W of the species", "atoms_like_it_with_itself": 1, "bond_lengths_ang": {"Al": "2.76 to 2.86", "species W": [2.55]}, "height_over_the_clean_face's_outermost_heavy_atom_ang": 0.0, "binding_energy_eV": {"r²SCAN": 72.2, "RPBE": 72.25, "PBEsol": 72.27}, "shifts": [{"from": "the substrate's own line", "eV": {"r²SCAN": -0.45, "RPBE": -0.39, "PBEsol": -0.37}, "initial-state_part_in_r²SCAN_eV": -0.54, "final-state_part_in_r²SCAN_eV": 0.09}], "in_r²SCAN": {"bader_charge_without_and_with_the_hole_e": [0.43, -1.35], "correction_for_the_hole's_images_already_included_eV": 0.0}}, {"line": "Al 2p3/2", "atom": "Al6", "which_is": "surface Al bonded to 9 Al, and to W of the species", "atoms_like_it_with_itself": 1, "bond_lengths_ang": {"Al": "2.78 to 2.86", "species W": [3.11]}, "height_over_the_clean_face's_outermost_heavy_atom_ang": 0.0, "binding_energy_eV": {"r²SCAN": 72.5, "RPBE": 72.56, "PBEsol": 72.59}, "shifts": [{"from": "the substrate's own line", "eV": {"r²SCAN": -0.15, "RPBE": -0.08, "PBEsol": -0.05}, "initial-state_part_in_r²SCAN_eV": -0.08, "final-state_part_in_r²SCAN_eV": -0.07}], "in_r²SCAN": {"bader_charge_without_and_with_the_hole_e": [0.01, -1.42], "correction_for_the_hole's_images_already_included_eV": 0.0}}, {"line": "Al 2p3/2", "atom": "Al7", "which_is": "surface Al bonded to 6 Al, and to F of the species", "atoms_like_it_with_itself": 2, "bond_lengths_ang": {"Al": [2.83, 2.83, 2.83, 2.84, 2.86, 2.87], "species F": [1.75]}, "height_over_the_clean_face's_outermost_heavy_atom_ang": 0.3, "binding_energy_eV": {"r²SCAN": 73.18, "RPBE": 73.18, "PBEsol": 73.16}, "shifts": [{"from": "the substrate's own line", "eV": {"r²SCAN": 0.53, "RPBE": 0.54, "PBEsol": 0.52}, "initial-state_part_in_r²SCAN_eV": 0.35, "final-state_part_in_r²SCAN_eV": 0.18}], "in_r²SCAN": {"bader_charge_without_and_with_the_hole_e": [0.85, -0.33], "correction_for_the_hole's_images_already_included_eV": 0.0}}, {"line": "Al 2p3/2", "atom": "Al8", "which_is": "surface Al bonded to 7 Al, and to F of the species", "atoms_like_it_with_itself": 1, "bond_lengths_ang": {"Al": "2.83 to 3.01", "species F": [1.68]}, "height_over_the_clean_face's_outermost_heavy_atom_ang": 0.3, "binding_energy_eV": {"r²SCAN": 72.87, "RPBE": 72.9, "PBEsol": 72.88}, "shifts": [{"from": "the substrate's own line", "eV": {"r²SCAN": 0.22, "RPBE": 0.26, "PBEsol": 0.24}, "initial-state_part_in_r²SCAN_eV": -0.07, "final-state_part_in_r²SCAN_eV": 0.29}], "in_r²SCAN": {"bader_charge_without_and_with_the_hole_e": [0.98, -0.2], "correction_for_the_hole's_images_already_included_eV": 0.0}}], "agreement_of_the_functionals": {"shifts_whose_sign_they_agree_on": 7, "shifts_whose_sign_they_disagree_on": 0, "other_shifts_within_0.1_eV_of_zero_in_one_or_more": 1, "their_mean_span": "0.20 eV, or 6% of the shifts' mean size"}, "clean_face's_top_atoms'_binding_energies_in_r²SCAN_eV": ["Al bonded to 9 Al, 0.0 Å deep: 72.58", "Al bonded to 12 Al, 2.3 Å deep: 72.63"], "structure": {"about": "In Å, with z along the outward normal. The atoms with lines are numbered, and the rest of the species and the slab's nearest atoms follow.", "cell_ang": [[11.281, 0.0, 0.0], [-5.641, 9.77, 0.0], [0.0, 0.0, 21.0]], "atoms": ["W1 0.00 0.00 0.00", "F2 -1.93 -3.21 -0.40", "F3 -1.46 1.73 -0.35", "F4 0.46 -1.65 0.71", "Al5 -0.47 -0.71 -2.40", "Al6 0.96 1.74 -2.38", "Al7 -1.88 1.72 -2.05", "Al8 -1.89 -3.17 -2.08", "F 2.20 -0.32 -0.30", "F 0.83 1.57 0.62", "F -1.64 -0.40 0.77", "Al 2.33 -0.69 -2.02", "Al 0.97 0.07 -4.63", "Al -0.49 -2.36 -4.64", "Al -1.88 0.12 -4.64", "Al 2.33 4.17 -2.40", "Al -0.50 2.50 -4.64", "Al 2.34 2.54 -4.69", "Al 3.78 1.74 -2.42", "Al -3.27 4.16 -2.38", "Al -3.33 -0.69 -2.39", "Al -4.69 1.72 -2.35", "Al -0.48 4.20 -2.41", "Al 0.96 -3.19 -2.39", "Al -4.73 -3.16 -2.40", "Al -0.45 -5.62 -2.39", "Al -1.88 -4.76 -4.64", "Al -3.27 -2.34 -4.65", "Al -3.28 2.52 -4.65"]}, "run_times": ["the ground state of a slab in VASP, in PBEsol and then RPBE and then r²SCAN (71 atoms): 938 s on 16 vCPUs (AMD EPYC).", "a core hole of a slab in VASP, in PBEsol and then RPBE and then r²SCAN, 8 runs (71 atoms): 568 to 1,378 s each on 16 vCPUs (AMD EPYC, Intel Xeon)."]}